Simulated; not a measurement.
{"formula": "CsCrF4", "space_group": "P-62m", "property": "altermagnetism and spin splitting", "method": {"name": "r²SCAN+U (U = 1 eV on Cr)", "program": "dft", "known_error": "Its classing of a given order agreed with a second analysis for all 137 antiferromagnets in our tests, so it is as sure as the calculated order and structure."}, "notes": ["These values belong to the calculated collinear order, which may well not be the real one, and another order would have others.", "The remaining notes are on the crystal's structure and ground state.", "In our tests on five chlorides and bromides, the gap in r²SCAN with a U was up to 1.5 eV too narrow. We have tested no fluoride, whose gap may be several eV too narrow.", "r²SCAN+U can choose the wrong magnetic order, or give one to a crystal that really has none."], "caution": "The crystal's structure or ground state is in some doubt; see the notes after the results.", "structure": {"cell": {"a": 9.609, "c": 3.881}, "sites": [["Cs", "3f", 0.4272, 0, 0], ["Cr", "3g", 0.7746, 0, 0.5], ["F", "3f", 0.7785, 0, 0], ["F", "3g", 0.1676, 0, 0.5], ["F", "6k", 0.1613, 0.7219, 0.5]], "relaxed_in": "r²SCAN+U (U = 1 eV on Cr)", "starting_structure": "a measured one from the Crystallography Open Database"}, "values": {"is_altermagnet": false, "largest_spin_moment_within_a_sphere_μB": 2.35}, "ground_state": {"method": "r²SCAN+U", "program": "dft", "energy_above_hull_meV_per_atom": 0, "magnetic_order": "antiferromagnetic"}, "notes_on_the_results": {"notes": ["In the calculated order, spins are opposed in 2/3 of the Cr–Cr pairs at 3.75 Å and in all at 3.88 Å. The real crystal's pattern can be another.", "It isn't an altermagnet, since a translation takes one spin's atoms to the other's, which makes the two spins' bands the same at every k-point. None of the orders that were searched is one.", "The remaining notes are on the crystal's structure and ground state.", "In its magnetic order, a distortion shifts atoms by up to 0.01 Å, which is averaged out in the structure that is given."]}}